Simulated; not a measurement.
{"formula": "Hf3Pd4Bi2Sb2", "space_group": "I-42m", "property": "band gap under pressure", "method": {"name": "r²SCAN, from cells of slightly less and more volume with the shape and atoms relaxed, at 0 K", "program": "dft", "known_error": "In our tests of r²SCAN on nine mostly stiff crystals without moments, the gap's dE/d ln V was on average 1.0 eV from the measured one and its dE/dP 7 meV per GPa, though a soft crystal's error per GPa can be many times that."}, "notes": ["The slopes leave out spin–orbit coupling, which can change them.", "The remaining notes are on the crystal's structure and ground state.", "Without spin–orbit coupling, the gap in r²SCAN of a compound of Pb, Bi or Po can be far wider than the real one, as it is in PbTe and Bi₂Te₃."], "structure": {"cell": {"a": 6.366, "c": 12.676}, "sites": [["Hf", "2a", 0, 0, 0], ["Hf", "4d", 0, 0.5, 0.25], ["Pd", "8i", 0.2375, 0.2375, 0.1334], ["Bi", "4c", 0, 0.5, 0], ["Sb", "4e", 0, 0, 0.2608]], "relaxed_in": "r²SCAN", "starting_structure": "a calculated one from the Open Quantum Materials Database"}, "values": {"gap_slope_with_pressure_meV_per_GPa": 18.3, "gap_slope_with_log_volume_eV": -1.98, "least_direct_gap_slope_with_log_volume_eV": -1.78, "hydrostatic_bulk_modulus_GPa": 109}, "ground_state": {"method": "r²SCAN", "program": "dft", "energy_above_hull_meV_per_atom": 0, "band_gap_eV": 0.36, "band_gap_with_spin_orbit_eV": 0.37, "magnetic_order": "none"}, "notes_on_the_results": {"notes": ["With 1% less and more volume (steps of 0.01 in ln V), and the shape and atoms relaxed, the pressure changes by +1.11 and −1.06 GPa, which is a bulk modulus of 109 GPa. Each 1% of volume changes a by 0.32% and c by 0.35%.", "The r²SCAN gap changes by +19 meV when squeezed and by −21 meV when stretched, so dE/d ln V is −1.98 eV and dE/dP is 18.3 meV per GPa.", "The least direct gap changes by +18 meV when squeezed and by −18 meV when stretched, so its dE/d ln V is −1.78 eV and its dE/dP is 16.4 meV per GPa."]}, "run_times": {"this_property": ["r²SCAN relaxation in a fixed cell, 5 runs (11 atoms, 147 k-points): from 9 s (1 step) to 18 s (4 steps) on 16 vCPUs (AMD EPYC), summing to 66 s.", "r²SCAN single point with band energies, 3 runs (11 atoms, 5×5×5 k-mesh, bands at 33 k-points): 19 to 20 s each on 4 vCPUs (AMD EPYC), summing to 58 s.", "Together these used 21 vCPU-minutes."]}}